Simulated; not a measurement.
{"material": "TiNi₂Ga on AlGaAs₂(001)", "family": "metallic compounds on III–V and II–VI semiconductors", "design": {"semiconductor": "AlGaAs2", "face": "(001)", "contact": "TiNi2Ga"}, "name": "TiNi₂Ga on AlGaAs₂(001)", "semiconductor": "AlGaAs2", "semiconductor_face": "(001)", "contact": "TiNi2Ga", "contact_structure": "relaxed from COD 1522461", "contact_space_group": "Fm-3m", "spin": "none, so any magnetic order is left out", "terminating_element": null, "segregated_element": null, "method": "Periodic cells of alternating semiconductor and contact, each with two interfaces and its own orientation of the contact, which takes the strain. The learned potential PET-MAD chose each cell's endings and arrangement. Our DFT code then relaxed all but the semiconductor's middle in r²SCAN (PAW, 480 eV). A barrier joins r²SCAN's Fermi level to the bulk's HSE06 band edges through the electrostatic potential in that middle, with spin–orbit coupling in the valence edge. It and the interface energy are means of the cell's two interfaces. The interface energy is against the bulk semiconductor and the strained contact, whose strain energy is the learned potential's, at the chemical potentials given, which are in the middle of any range that is left free, and against the pure element for any added atoms. That with no reservoir has each cell at the potentials that favour it least, of those that the two crystals allow with the difference between the two mixed elements held as given. A relaxation has settled once its forces are under 0.12 eV/Å and the next step promises under 0.03 eV, or once they are under 0.35 eV/Å and two steps have gained under 0.03 eV.", "check_against_measurements": {"summary": "This method failed its comparison with measurements on such contacts. Against 47 published barriers of cleanly laid contacts on III–V crystals, nearly all pure metals and two on an antimony-covered face, it was 0.30 eV off (root mean square), and 0.19 eV too low on average. The difference between two contacts on one crystal was 0.22 eV off, which is worse than the 0.17 eV of predicting none, though the difference between two semiconductors under one metal did beat that. These compounds, the ordered alloys and interface energies are unchecked. So these values are this method's, and aren't known to be a real contact's.", "properties": {}}, "notes": ["arsenic's chemical potential is against its layers as r²SCAN relaxed them, which lie much further apart than in grey arsenic", "every interface is clean and at 0 K; the search lets the outer 3 to 4 Å of each crystal mix, which for a reactive metal can take up most or all of the contact, as that may be only 11 Å thick", "the search is short and can miss the lowest arrangement, and the barriers have no image lowering or band bending", "the k-mesh is shifted to leave out the zone's centre, so states at a band's very edge aren't sampled; a negative barrier means that the Fermi level lies in the band, and its size is rough", "VASP supplied the band edges' small steps from the k-mesh to the true extrema, and the spin–orbit shift", "the two mixed elements' chemical potentials differ as the energies of formation of AlAs and GaAs do, or as nearly as the contact allows", "AlGaAs₂ is an ordered crystal, which stands for the alloy with equal parts", "a parent compound's calculated gap is 0.2 to 0.4 eV too narrow, so this crystal's is probably narrower than the real alloy's"], "caution": "Some of these results are doubtful; see the notes after them.", "electron_barrier_eV": 0.67, "hole_barrier_eV": 1.07, "hse06_band_gap_eV": 1.74, "interface_energy_J_per_m2": 0.91, "interface_energy_with_no_reservoir_J_per_m2": 1.41, "values_are": "means over the cells", "cells_without_a_result": 0, "barrier_standard_error_eV": 0.12, "barrier_standard_error_is": "from the difference between a cell's two interfaces", "chemical_potentials_against_the_elements_eV": {"Al": -0.79, "Ga": -0.45, "As": -0.45, "Ti": -0.89, "Ni": -0.45}, "cells": [{"contact_face": "(100)", "contact_strains_percent": [-2.7, -2.7], "area_angstrom2": 64.5, "formula": "Al16As36Ga32Ni36Ti17", "electron_barrier_eV": 0.77, "hole_barrier_eV": 0.97, "interface_energy_J_per_m2": 0.75, "rough_electron_barriers_at_the_semiconductors_upper_and_lower_faces_from_the_field_in_its_middle_eV": [0.98, 0.56], "k_mesh": [4, 4, 1], "largest_force_eV_per_angstrom": 0.059, "relaxation_settled": true, "thickest_mixed_layer_angstrom": 0.0, "contact_atoms": 69, "contact_atoms_over_3.6_angstrom_from_the_semiconductors": 48, "structure_from_the_learned_potential": {"lattice_angstrom": [[8.029, 0.0, 0.0], [0.0, 8.029, 0.0], [2.003, -2.027, 37.286]], "species": ["Ni", "Ni", "Ni", "Ni", "Ni", "Ni", "Ni", "Ni", "Ga", "Ga", "Ga", "Ga", "Ti", "Ti", "Ti", "Ti", "Ni", "Ni", "Ni", "Ni", "Ni", "Ni", "Ti", "As", "As", "As", "As", "Al", "Al", "Al", "Al", "As", "As", "As", "As", "Ga", "Ga", "Ga", "Ga", "As", "As", "As", "As", "Al", "Al", "Al", "Al", "As", "As", "As", "As", "Ga", "Ga", "Ga", "Ga", "As", "As", "As", "As", "Al", "Al", "Al", "Al", "As", "As", "As", "As", "Ga", "Ga", "Ga", "Ga", "As", "As", "As", "As", "Al", "Al", "Al", "Al", "As", "As", "As", "As", "Ga", "Ga", "Ga", "Ga", "As", "As", "As", "As", "Ni", "Ni", "Ni", "Ni", "Ni", "Ni", "Ga", "Ga", "Ti", "Ti", "Ti", "Ti", "Ga", "Ga", "Ni", "Ni", "Ni", "Ni", "Ni", "Ni", "Ni", "Ni", "Ga", "Ga", "Ga", "Ga", "Ti", "Ti", "Ti", "Ti", "Ni", "Ni", "Ni", "Ni", "Ni", "Ni", "Ni", "Ni", "Ga", "Ga", "Ga", "Ga", "Ti", "Ti", "Ti", "Ti"], "cartesian_positions_angstrom": [[4.029, 4.076, -15.759], [4.028, 7.981, -15.758], [1.938, 2.012, -15.707], [6.1, 2.015, -15.697], [1.995, 6.028, -15.543], [6.049, 6.029, -15.527], [-0.002, 8.036, -15.494], [-0.002, 4.016, -15.493], [4.016, 2.014, -14.362], [4.017, 6.03, -14.18], [0.009, 6.027, -14.098], [0.008, 2.012, -14.079], [5.881, 0.116, -14.037], [2.156, 0.115, -14.04], [5.882, 3.914, -14.038], [2.155, 3.914, -14.042], [0.004, 4.041, -12.769], [0.003, 8.013, -12.768], [6.048, 6.03, -12.644], [1.993, 6.03, -12.643], [4.02, 7.395, -12.148], [4.021, 4.666, -12.148], [4.021, 2.015, -11.805], [6.101, 0.159, -11.387], [6.103, 3.867, -11.388], [1.938, 3.869, -11.389], [1.936, 0.158, -11.386], [5.978, 6.027, -10.073], [2.057, 6.028, -10.071], [1.929, 2.014, -9.771], [6.105, 2.014, -9.768], [8.032, 6.026, -8.644], [4.018, 6.025, -8.595], [4.016, 2.011, -8.5], [0.003, 2.012, -8.351], [4.017, 7.975, -7.101], [4.016, 4.075, -7.101], [8.031, 7.928, -7.086], [0.002, 4.124, -7.086], [6.022, -0.013, -5.679], [6.022, 4.028, -5.679], [2.011, -0.013, -5.679], [2.011, 4.028, -5.679], [6.022, 6.022, -4.256], [6.022, 2.007, -4.256], [2.007, 6.022, -4.256], [2.007, 2.007, -4.256], [0.0, 6.022, -2.844], [0.0, 2.007, -2.844], [4.015, 6.022, -2.844], [4.015, 2.007, -2.844], [0.0, 0.0, -1.422], [0.0, 4.015, -1.422], [4.015, 0.0, -1.422], [4.015, 4.015, -1.422], [6.022, 0.0, 0.0], [6.022, 4.015, 0.0], [2.007, 0.0, 0.0], [2.007, 4.015, 0.0], [6.022, 6.022, 1.411], [6.022, 2.007, 1.411], [2.007, 6.022, 1.411], [2.007, 2.007, 1.411], [0.0, 6.022, 2.822], [0.0, 2.007, 2.822], [4.015, 6.022, 2.822], [4.015, 2.007, 2.822], [0.0, 0.0, 4.245], [0.0, 4.015, 4.245], [4.015, 0.0, 4.245], [4.015, 4.015, 4.245], [6.014, -0.003, 5.675], [6.014, 4.011, 5.675], [2.016, -0.004, 5.674], [2.016, 4.011, 5.674], [2.042, 2.004, 7.084], [5.983, 2.004, 7.085], [2.042, 6.018, 7.084], [5.982, 6.019, 7.085], [8.028, 6.014, 8.444], [8.028, 2.0, 8.444], [4.012, 6.013, 8.557], [4.012, 1.999, 8.557], [8.03, 4.006, 9.826], [8.031, 8.021, 9.826], [4.014, 4.005, 9.991], [4.015, 8.02, 9.991], [6.134, 4.001, 11.408], [6.136, 8.015, 11.408], [1.892, 4.001, 11.415], [1.892, 8.015, 11.413], [4.013, 4.0, 12.573], [4.014, 8.015, 12.57], [2.049, 1.996, 12.661], [5.983, 6.008, 12.657], [2.049, 6.009, 12.662], [5.983, 1.994, 12.658], [0.002, 1.995, 14.016], [0.002, 6.002, 14.016], [1.94, 4.0, 14.052], [6.093, 8.015, 14.041], [6.092, 4.0, 14.043], [1.94, 8.015, 14.047], [4.014, 1.994, 14.056], [4.015, 6.002, 14.055], [4.029, 8.014, 15.496], [4.037, 4.0, 15.512], [2.036, 6.02, 15.561], [6.0, 1.988, 15.552], [6.0, 6.012, 15.551], [2.036, 1.979, 15.564], [-0.012, 3.999, 15.579], [-0.005, 8.015, 15.568], [2.031, 8.013, 17.084], [2.032, 4.0, 17.034], [6.007, 8.014, 17.113], [6.007, 4.0, 17.098], [4.033, 6.021, 17.086], [4.034, 1.979, 17.086], [8.014, 6.019, 17.084], [8.014, 1.982, 17.085], [6.02, 6.004, 18.673], [6.02, 2.002, 18.673], [2.016, 5.976, 18.57], [2.017, 2.027, 18.569], [4.004, 8.015, 18.682], [3.979, 4.001, 18.606], [0.017, 8.015, 18.62], [0.046, 4.002, 18.545], [0.054, 5.973, 20.139], [0.055, 2.028, 20.137], [3.964, 5.972, 20.16], [3.964, 2.027, 20.16], [1.998, 4.001, 20.184], [1.999, 8.016, 20.123], [6.035, 4.002, 20.116], [6.03, 8.017, 20.117]]}, "structure_relaxed_in_r2scan": {"lattice_angstrom": [[8.029, 0.0, 0.0], [0.0, 8.029, 0.0], [2.008, -2.024, 37.291]], "species": ["Ni", "Ni", "Ni", "Ni", "Ni", "Ni", "Ni", "Ni", "Ga", "Ga", "Ga", "Ga", "Ti", "Ti", "Ti", "Ti", "Ni", "Ni", "Ni", "Ni", "Ni", "Ni", "Ti", "As", "As", "As", "As", "Al", "Al", "Al", "Al", "As", "As", "As", "As", "Ga", "Ga", "Ga", "Ga", "As", "As", "As", "As", "Al", "Al", "Al", "Al", "As", "As", "As", "As", "Ga", "Ga", "Ga", "Ga", "As", "As", "As", "As", "Al", "Al", "Al", "Al", "As", "As", "As", "As", "Ga", "Ga", "Ga", "Ga", "As", "As", "As", "As", "Al", "Al", "Al", "Al", "As", "As", "As", "As", "Ga", "Ga", "Ga", "Ga", "As", "As", "As", "As", "Ni", "Ni", "Ni", "Ni", "Ni", "Ni", "Ga", "Ga", "Ti", "Ti", "Ti", "Ti", "Ga", "Ga", "Ni", "Ni", "Ni", "Ni", "Ni", "Ni", "Ni", "Ni", "Ga", "Ga", "Ga", "Ga", "Ti", "Ti", "Ti", "Ti", "Ni", "Ni", "Ni", "Ni", "Ni", "Ni", "Ni", "Ni", "Ga", "Ga", "Ga", "Ga", "Ti", "Ti", "Ti", "Ti"], "cartesian_positions_angstrom": [[4.029, 4.068, -15.736], [4.028, 7.983, -15.736], [1.946, 2.01, -15.724], [6.074, 2.012, -15.715], [2.017, 6.025, -15.569], [6.025, 6.026, -15.536], [-0.01, 8.032, -15.51], [-0.009, 4.018, -15.51], [4.009, 2.011, -14.346], [4.012, 6.025, -14.16], [0.013, 6.025, -14.115], [0.003, 2.01, -14.099], [5.909, 0.108, -14.032], [2.12, 0.107, -14.041], [5.909, 3.914, -14.032], [2.12, 3.915, -14.041], [0.005, 4.03, -12.78], [0.005, 8.02, -12.78], [6.054, 6.025, -12.656], [1.987, 6.025, -12.647], [4.021, 7.363, -12.093], [4.021, 4.687, -12.094], [4.019, 2.01, -11.794], [6.095, 0.154, -11.388], [6.095, 3.866, -11.389], [1.946, 3.865, -11.394], [1.945, 0.154, -11.393], [5.957, 6.024, -10.086], [2.07, 6.024, -10.086], [1.919, 2.01, -9.793], [6.114, 2.01, -9.789], [8.029, 6.024, -8.658], [4.014, 6.024, -8.573], [4.016, 2.009, -8.516], [0.003, 2.009, -8.356], [4.015, 7.987, -7.108], [4.015, 4.06, -7.108], [8.031, 7.928, -7.096], [0.001, 4.119, -7.096], [6.019, -0.009, -5.68], [6.019, 4.024, -5.68], [2.011, -0.009, -5.679], [2.011, 4.025, -5.679], [6.022, 6.022, -4.256], [6.022, 2.007, -4.256], [2.007, 6.022, -4.256], [2.007, 2.007, -4.256], [0.0, 6.022, -2.844], [0.0, 2.007, -2.844], [4.015, 6.022, -2.844], [4.015, 2.007, -2.844], [0.0, 0.0, -1.422], [0.0, 4.015, -1.422], [4.015, 0.0, -1.422], [4.015, 4.015, -1.422], [6.022, 0.0, 0.0], [6.022, 4.015, 0.0], [2.007, 0.0, 0.0], [2.007, 4.015, 0.0], [6.022, 6.022, 1.411], [6.022, 2.007, 1.411], [2.007, 6.022, 1.411], [2.007, 2.007, 1.411], [0.0, 6.022, 2.822], [0.0, 2.007, 2.822], [4.015, 6.022, 2.822], [4.015, 2.007, 2.822], [0.0, 0.0, 4.245], [0.0, 4.015, 4.245], [4.015, 0.0, 4.245], [4.015, 4.015, 4.245], [6.015, -0.004, 5.666], [6.015, 4.011, 5.666], [2.014, -0.004, 5.664], [2.014, 4.011, 5.664], [2.041, 2.003, 7.09], [5.988, 2.003, 7.093], [2.041, 6.018, 7.09], [5.988, 6.018, 7.093], [8.031, 6.016, 8.454], [8.031, 2.0, 8.454], [4.013, 6.015, 8.558], [4.013, 2.0, 8.558], [8.033, 4.008, 9.846], [8.033, 8.022, 9.848], [4.012, 4.006, 10.001], [4.014, 8.021, 10.003], [6.133, 4.003, 11.398], [6.132, 8.017, 11.398], [1.897, 4.003, 11.41], [1.899, 8.017, 11.41], [4.018, 4.003, 12.583], [4.016, 8.018, 12.592], [2.028, 1.998, 12.707], [6.004, 6.006, 12.687], [2.028, 6.006, 12.707], [6.004, 1.999, 12.687], [-0.005, 1.996, 14.012], [-0.005, 6.007, 14.012], [1.955, 4.002, 14.043], [6.086, 8.017, 14.024], [6.081, 4.002, 14.03], [1.95, 8.016, 14.037], [4.023, 1.996, 14.046], [4.023, 6.007, 14.046], [4.032, 8.016, 15.493], [4.034, 4.002, 15.508], [2.01, 6.016, 15.508], [6.021, 1.986, 15.526], [6.02, 6.016, 15.525], [2.01, 1.987, 15.508], [-0.011, 4.001, 15.588], [-0.012, 8.015, 15.589], [2.03, 8.016, 17.064], [2.032, 4.001, 17.028], [6.005, 8.016, 17.093], [6.009, 4.001, 17.083], [4.018, 6.014, 17.073], [4.018, 1.988, 17.073], [8.031, 6.011, 17.084], [8.031, 1.991, 17.084], [6.013, 6.004, 18.631], [6.014, 2.0, 18.631], [2.015, 5.981, 18.581], [2.015, 2.022, 18.581], [4.0, 8.015, 18.652], [3.986, 4.001, 18.601], [0.022, 8.016, 18.596], [0.051, 4.001, 18.541], [0.034, 5.981, 20.129], [0.035, 2.022, 20.129], [3.984, 5.982, 20.151], [3.984, 2.02, 20.151], [2.001, 4.001, 20.175], [2.002, 8.016, 20.112], [6.039, 4.002, 20.097], [6.029, 8.016, 20.098]]}}, {"contact_face": "(110)", "contact_strains_percent": [3.2, -2.7], "area_angstrom2": 96.7, "formula": "Al24As54Ga52Ni54Ti28", "electron_barrier_eV": 0.53, "hole_barrier_eV": 1.21, "interface_energy_J_per_m2": 0.98, "rough_electron_barriers_at_the_semiconductors_upper_and_lower_faces_from_the_field_in_its_middle_eV": [0.27, 0.8], "k_mesh": [4, 2, 1], "largest_force_eV_per_angstrom": 0.05, "relaxation_settled": true, "thickest_mixed_layer_angstrom": 0.0, "contact_atoms": 110, "contact_atoms_over_3.6_angstrom_from_the_semiconductors": 82, "structure_from_the_learned_potential": {"lattice_angstrom": [[8.029, 0.0, 0.0], [0.0, 12.044, 0.0], [0.004, 0.035, 38.66]], "species": ["Ti", "Ti", "Ga", "Ga", "Ti", "Ti", "Ni", "Ga", "Ga", "Ni", "Ni", "Ni", "Ni", "Ni", "Ni", "Ni", "Ni", "Ni", "Ni", "Ni", "Ga", "Ga", "Ni", "Ni", "Ga", "Ga", "Ti", "Ti", "Ti", "Ti", "As", "As", "As", "As", "As", "As", "Al", "Al", "Al", "Al", "Al", "Al", "As", "As", "As", "As", "As", "As", "Ga", "Ga", "Ga", "Ga", "Ga", "Ga", "As", "As", "As", "As", "As", "As", "Al", "Al", "Al", "Al", "Al", "Al", "As", "As", "As", "As", "As", "As", "Ga", "Ga", "Ga", "Ga", "Ga", "Ga", "As", "As", "As", "As", "As", "As", "Al", "Al", "Al", "Al", "Al", "Al", "As", "As", "As", "As", "As", "As", "Ga", "Ga", "Ga", "Ga", "Ga", "Ga", "As", "As", "As", "As", "As", "As", "Al", "Al", "Al", "Al", "Al", "Al", "As", "As", "As", "As", "As", "As", "Ga", "Ga", "Ga", "Ga", "Ga", "Ga", "As", "As", "As", "As", "As", "As", "Ni", "Ni", "Ni", "Ni", "Ti", "Ti", "Ti", "Ti", "Ga", "Ga", "Ga", "Ni", "Ga", "Ni", "Ni", "Ni", "Ni", "Ni", "Ni", "Ni", "Ga", "Ga", "Ga", "Ga", "Ni", "Ni", "Ni", "Ni", "Ti", "Ti", "Ti", "Ti", "Ni", "Ni", "Ni", "Ni", "Ti", "Ti", "Ti", "Ti", "Ga", "Ga", "Ga", "Ga", "Ni", "Ni", "Ni", "Ni", "Ni", "Ni", "Ni", "Ni", "Ti", "Ti", "Ti", "Ti", "Ga", "Ga", "Ga", "Ga", "Ni", "Ni", "Ni", "Ni", "Ni", "Ni", "Ni", "Ni", "Ti", "Ti", "Ti", "Ti", "Ga", "Ga", "Ga", "Ga", "Ni", "Ni", "Ni", "Ni"], "cartesian_positions_angstrom": [[6.025, 1.946, -15.479], [2.011, 1.978, -15.478], [6.024, 10.934, -15.25], [2.011, 5.029, -15.223], [6.025, 7.932, -15.093], [2.01, 8.032, -15.077], [4.035, 3.646, -15.258], [6.025, 5.095, -15.184], [2.009, 10.873, -15.179], [0.018, 0.271, -15.252], [8.02, 3.648, -15.255], [4.002, 0.268, -15.248], [4.042, 9.512, -15.003], [8.007, 9.514, -14.996], [3.988, 6.45, -14.972], [0.031, 6.449, -14.977], [6.028, 3.311, -13.53], [2.017, 0.611, -13.526], [6.034, 0.565, -13.514], [2.015, 3.327, -13.506], [4.025, 1.958, -13.501], [0.003, 1.96, -13.501], [6.023, 9.537, -13.218], [2.01, 6.445, -13.177], [4.027, 7.993, -13.048], [-0.005, 7.989, -13.048], [4.06, 4.794, -13.005], [7.989, 4.795, -13.001], [0.042, 11.173, -12.993], [3.963, 11.168, -12.99], [2.017, 8.177, -11.452], [6.03, 7.917, -11.42], [2.001, 4.189, -11.35], [6.015, 4.036, -11.323], [5.99, 11.882, -11.328], [1.975, 12.018, -11.308], [2.014, 6.168, -9.947], [6.034, 9.918, -9.922], [2.001, 2.065, -9.959], [6.015, 1.96, -9.953], [6.026, 5.983, -9.888], [2.017, 10.083, -9.869], [4.008, 2.013, -8.547], [-0.004, 2.013, -8.547], [0.018, 6.062, -8.515], [4.006, 6.062, -8.513], [8.027, 10.006, -8.499], [4.036, 10.005, -8.5], [4.011, 4.011, -7.11], [0.002, 4.012, -7.11], [0.002, 0.016, -7.105], [4.016, 0.016, -7.106], [0.003, 8.03, -7.055], [4.018, 8.031, -7.055], [6.024, 0.001, -5.68], [6.022, 4.021, -5.684], [6.026, 8.03, -5.652], [2.01, -0.003, -5.679], [2.007, 4.016, -5.68], [2.011, 8.027, -5.652], [6.022, 10.037, -4.256], [6.022, 2.007, -4.256], [6.022, 6.022, -4.256], [2.007, 10.037, -4.256], [2.007, 2.007, -4.256], [2.007, 6.022, -4.256], [0.0, 10.037, -2.844], [0.0, 2.007, -2.844], [0.0, 6.022, -2.844], [4.015, 10.037, -2.844], [4.015, 2.007, -2.844], [4.015, 6.022, -2.844], [0.0, 0.0, -1.422], [8.029, 4.015, -1.422], [8.029, 8.029, -1.422], [4.015, 12.044, -1.422], [4.015, 4.015, -1.422], [4.015, 8.029, -1.422], [6.022, 0.0, 0.0], [6.022, 4.015, 0.0], [6.022, 8.029, 0.0], [2.007, 0.0, 0.0], [2.007, 4.015, 0.0], [2.007, 8.029, 0.0], [6.022, 10.037, 1.411], [6.022, 2.007, 1.411], [6.022, 6.022, 1.411], [2.007, 10.037, 1.411], [2.007, 2.007, 1.411], [2.007, 6.022, 1.411], [0.0, 10.037, 2.822], [0.0, 2.007, 2.822], [0.0, 6.022, 2.822], [4.015, 10.037, 2.822], [4.015, 2.007, 2.822], [4.015, 6.022, 2.822], [0.0, 0.0, 4.245], [8.029, 4.015, 4.245], [8.029, 8.029, 4.245], [4.015, 12.044, 4.245], [4.015, 4.015, 4.245], [4.015, 8.029, 4.245], [6.023, 0.057, 5.707], [6.023, 3.952, 5.705], [6.022, 8.025, 5.647], [2.008, 0.058, 5.707], [2.008, 3.951, 5.705], [2.007, 8.025, 5.647], [6.02, 5.999, 6.996], [6.024, 10.051, 6.997], [2.005, 5.999, 6.996], [2.009, 10.051, 6.996], [6.019, 2.005, 7.236], [2.005, 2.005, 7.237], [4.011, 6.018, 8.39], [8.026, 6.018, 8.389], [4.016, 10.026, 8.39], [8.031, 10.026, 8.391], [4.011, 1.999, 8.777], [8.024, 1.999, 8.776], [0.021, 8.021, 9.762], [4.035, 8.021, 9.762], [4.006, 4.186, 9.978], [4.009, 11.859, 9.981], [8.021, 4.186, 9.978], [8.024, 11.859, 9.981], [6.043, 8.017, 11.2], [2.028, 8.017, 11.201], [6.013, 4.595, 11.473], [1.997, 4.595, 11.474], [6.013, 11.438, 11.475], [1.999, 11.439, 11.476], [2.008, 6.558, 12.996], [6.016, 6.558, 12.994], [6.018, 9.475, 12.995], [1.998, 9.476, 12.996], [8.022, 11.15, 13.16], [4.008, 4.882, 13.159], [4.008, 11.147, 13.162], [8.023, 4.888, 13.162], [8.025, 1.996, 13.436], [4.009, 1.995, 13.436], [4.011, 8.026, 13.367], [6.018, 3.336, 13.452], [8.026, 8.014, 13.368], [6.018, 0.654, 13.454], [2.003, 0.654, 13.456], [2.003, 3.338, 13.454], [4.01, 6.404, 15.167], [8.025, 9.63, 15.176], [4.013, 9.632, 15.187], [8.025, 6.405, 15.186], [2.003, 10.99, 15.246], [6.019, 10.994, 15.245], [6.018, 5.042, 15.241], [2.003, 5.04, 15.246], [8.026, 0.358, 15.31], [4.011, 3.632, 15.312], [8.024, 3.633, 15.31], [4.009, 0.358, 15.309], [2.004, 8.019, 15.214], [6.018, 8.018, 15.212], [6.017, 1.994, 15.463], [2.002, 1.998, 15.464], [2.009, 3.572, 17.414], [2.008, 9.477, 17.26], [6.021, 3.577, 17.396], [6.02, 9.48, 17.249], [8.028, 10.977, 17.347], [8.03, 5.059, 17.348], [4.014, 10.979, 17.348], [4.011, 5.062, 17.346], [4.014, 8.014, 17.223], [4.015, 1.996, 17.367], [8.029, 8.019, 17.225], [8.029, 1.998, 17.367], [6.024, 0.423, 17.415], [6.024, 6.556, 17.251], [2.007, 0.422, 17.406], [2.005, 6.56, 17.255], [8.02, 0.417, 19.377], [8.022, 6.622, 19.372], [4.032, 0.418, 19.378], [4.026, 6.622, 19.369], [6.024, 8.025, 19.339], [6.024, 2.016, 19.383], [2.009, 8.011, 19.35], [2.01, 1.987, 19.387], [2.01, 5.136, 19.366], [2.01, 10.928, 19.356], [6.025, 5.105, 19.351], [6.025, 10.901, 19.362], [4.01, 9.414, 19.372], [4.005, 3.58, 19.38], [8.04, 9.414, 19.373], [8.048, 3.578, 19.382], [6.028, 9.403, 21.486], [6.027, 3.645, 21.348], [2.014, 9.441, 21.401], [2.014, 3.618, 21.297], [4.018, 5.109, 21.398], [4.022, 10.934, 21.393], [8.036, 5.107, 21.399], [8.033, 10.933, 21.393], [8.036, 1.995, 21.365], [8.037, 8.017, 21.532], [4.021, 1.995, 21.364], [4.02, 8.015, 21.53], [2.013, 6.63, 21.508], [2.014, 0.35, 21.35], [6.03, 6.6, 21.382], [6.029, 0.385, 21.285]]}, "structure_relaxed_in_r2scan": {"lattice_angstrom": [[8.029, 0.0, 0.0], [0.0, 12.044, 0.0], [0.003, 0.02, 38.693]], "species": ["Ti", "Ti", "Ga", "Ga", "Ti", "Ti", "Ni", "Ga", "Ga", "Ni", "Ni", "Ni", "Ni", "Ni", "Ni", "Ni", "Ni", "Ni", "Ni", "Ni", "Ga", "Ga", "Ni", "Ni", "Ga", "Ga", "Ti", "Ti", "Ti", "Ti", "As", "As", "As", "As", "As", "As", "Al", "Al", "Al", "Al", "Al", "Al", "As", "As", "As", "As", "As", "As", "Ga", "Ga", "Ga", "Ga", "Ga", "Ga", "As", "As", "As", "As", "As", "As", "Al", "Al", "Al", "Al", "Al", "Al", "As", "As", "As", "As", "As", "As", "Ga", "Ga", "Ga", "Ga", "Ga", "Ga", "As", "As", "As", "As", "As", "As", "Al", "Al", "Al", "Al", "Al", "Al", "As", "As", "As", "As", "As", "As", "Ga", "Ga", "Ga", "Ga", "Ga", "Ga", "As", "As", "As", "As", "As", "As", "Al", "Al", "Al", "Al", "Al", "Al", "As", "As", "As", "As", "As", "As", "Ga", "Ga", "Ga", "Ga", "Ga", "Ga", "As", "As", "As", "As", "As", "As", "Ni", "Ni", "Ni", "Ni", "Ti", "Ti", "Ti", "Ti", "Ga", "Ga", "Ga", "Ni", "Ga", "Ni", "Ni", "Ni", "Ni", "Ni", "Ni", "Ni", "Ga", "Ga", "Ga", "Ga", "Ni", "Ni", "Ni", "Ni", "Ti", "Ti", "Ti", "Ti", "Ni", "Ni", "Ni", "Ni", "Ti", "Ti", "Ti", "Ti", "Ga", "Ga", "Ga", "Ga", "Ni", "Ni", "Ni", "Ni", "Ni", "Ni", "Ni", "Ni", "Ti", "Ti", "Ti", "Ti", "Ga", "Ga", "Ga", "Ga", "Ni", "Ni", "Ni", "Ni", "Ni", "Ni", "Ni", "Ni", "Ti", "Ti", "Ti", "Ti", "Ga", "Ga", "Ga", "Ga", "Ni", "Ni", "Ni", "Ni"], "cartesian_positions_angstrom": [[6.023, 1.961, -15.468], [2.008, 1.988, -15.465], [6.024, 10.954, -15.233], [2.009, 5.042, -15.224], [6.024, 7.932, -15.078], [2.009, 8.062, -15.069], [4.019, 3.648, -15.256], [6.024, 5.091, -15.19], [2.009, 10.91, -15.189], [0.004, 0.296, -15.248], [8.03, 3.648, -15.255], [4.016, 0.296, -15.248], [4.046, 9.515, -15.021], [8.001, 9.516, -15.022], [3.983, 6.482, -15.011], [0.035, 6.482, -15.01], [6.023, 3.322, -13.533], [2.007, 0.629, -13.53], [6.02, 0.592, -13.515], [2.007, 3.359, -13.514], [4.014, 1.976, -13.478], [-0.0, 1.975, -13.477], [6.024, 9.506, -13.201], [2.009, 6.495, -13.182], [4.02, 8.003, -13.049], [0.002, 8.004, -13.049], [4.046, 4.812, -13.014], [8.0, 4.812, -13.014], [0.03, 11.19, -13.003], [3.986, 11.189, -13.003], [2.012, 8.139, -11.424], [6.026, 7.905, -11.417], [2.009, 4.144, -11.33], [6.024, 4.024, -11.322], [6.025, 11.886, -11.323], [2.013, 12.006, -11.314], [2.009, 6.128, -9.956], [6.024, 9.913, -9.943], [2.007, 2.041, -9.966], [6.021, 1.953, -9.968], [6.023, 5.964, -9.908], [2.009, 10.073, -9.899], [4.014, 2.003, -8.535], [-0.001, 2.003, -8.535], [0.01, 6.05, -8.508], [4.007, 6.049, -8.508], [8.023, 9.998, -8.499], [4.025, 9.998, -8.499], [4.013, 4.007, -7.114], [0.003, 4.008, -7.114], [-0.001, 0.002, -7.112], [4.017, 0.002, -7.112], [0.001, 8.023, -7.061], [4.016, 8.023, -7.061], [6.023, -0.002, -5.674], [6.022, 4.019, -5.678], [6.023, 8.029, -5.648], [2.008, -0.005, -5.676], [2.008, 4.015, -5.675], [2.008, 8.026, -5.647], [6.022, 10.037, -4.256], [6.022, 2.007, -4.256], [6.022, 6.022, -4.256], [2.007, 10.037, -4.256], [2.007, 2.007, -4.256], [2.007, 6.022, -4.256], [0.0, 10.037, -2.844], [0.0, 2.007, -2.844], [0.0, 6.022, -2.844], [4.015, 10.037, -2.844], [4.015, 2.007, -2.844], [4.015, 6.022, -2.844], [0.0, 0.0, -1.422], [8.029, 4.015, -1.422], [8.029, 8.029, -1.422], [4.015, 12.044, -1.422], [4.015, 4.015, -1.422], [4.015, 8.029, -1.422], [6.022, 0.0, 0.0], [6.022, 4.015, 0.0], [6.022, 8.029, 0.0], [2.007, 0.0, 0.0], [2.007, 4.015, 0.0], [2.007, 8.029, 0.0], [6.022, 10.037, 1.411], [6.022, 2.007, 1.411], [6.022, 6.022, 1.411], [2.007, 10.037, 1.411], [2.007, 2.007, 1.411], [2.007, 6.022, 1.411], [0.0, 10.037, 2.822], [0.0, 2.007, 2.822], [0.0, 6.022, 2.822], [4.015, 10.037, 2.822], [4.015, 2.007, 2.822], [4.015, 6.022, 2.822], [0.0, 0.0, 4.245], [8.029, 4.015, 4.245], [8.029, 8.029, 4.245], [4.015, 12.044, 4.245], [4.015, 4.015, 4.245], [4.015, 8.029, 4.245], [6.022, 0.055, 5.69], [6.022, 3.953, 5.69], [6.022, 8.026, 5.638], [2.007, 0.056, 5.69], [2.007, 3.953, 5.69], [2.007, 8.027, 5.638], [6.022, 6.0, 7.01], [6.023, 10.051, 7.011], [2.007, 6.0, 7.009], [2.008, 10.052, 7.01], [6.02, 2.004, 7.237], [2.006, 2.004, 7.237], [4.015, 6.022, 8.393], [8.03, 6.023, 8.392], [4.015, 10.024, 8.393], [8.031, 10.024, 8.394], [4.013, 2.002, 8.746], [8.027, 2.001, 8.746], [0.006, 8.023, 9.793], [4.019, 8.023, 9.792], [4.011, 4.18, 9.991], [4.012, 11.866, 9.992], [8.026, 4.18, 9.99], [8.027, 11.866, 9.992], [6.028, 8.022, 11.218], [2.013, 8.018, 11.221], [6.02, 4.617, 11.446], [2.003, 4.613, 11.448], [6.019, 11.424, 11.447], [2.005, 11.425, 11.448], [2.01, 6.565, 13.006], [6.019, 6.569, 13.004], [6.025, 9.472, 13.005], [2.004, 9.472, 13.007], [8.027, 11.128, 13.17], [4.013, 4.908, 13.169], [4.013, 11.123, 13.172], [8.027, 4.915, 13.172], [8.027, 1.997, 13.379], [4.011, 1.996, 13.379], [4.013, 8.029, 13.344], [6.02, 3.357, 13.428], [8.029, 8.016, 13.345], [6.019, 0.633, 13.432], [2.005, 0.635, 13.432], [2.004, 3.362, 13.433], [4.019, 6.431, 15.156], [8.033, 9.608, 15.166], [4.007, 9.609, 15.181], [8.021, 6.431, 15.173], [2.006, 10.992, 15.248], [6.021, 10.989, 15.251], [6.02, 5.043, 15.244], [2.006, 5.05, 15.253], [8.027, 0.381, 15.284], [4.012, 3.61, 15.284], [8.029, 3.612, 15.282], [4.013, 0.38, 15.282], [2.006, 8.012, 15.232], [6.02, 8.023, 15.23], [6.021, 1.995, 15.421], [2.006, 1.999, 15.423], [2.01, 3.554, 17.387], [2.009, 9.468, 17.277], [6.022, 3.551, 17.376], [6.02, 9.478, 17.297], [8.03, 10.978, 17.333], [8.03, 5.057, 17.333], [4.015, 10.981, 17.335], [4.016, 5.061, 17.33], [4.014, 8.016, 17.245], [4.015, 1.997, 17.371], [8.029, 8.02, 17.245], [8.03, 1.999, 17.371], [6.025, 0.443, 17.385], [6.023, 6.568, 17.273], [2.007, 0.444, 17.381], [2.006, 6.561, 17.309], [8.028, 0.407, 19.378], [8.028, 6.574, 19.356], [4.019, 0.408, 19.382], [4.02, 6.574, 19.355], [6.024, 8.025, 19.372], [6.024, 2.008, 19.365], [2.01, 8.013, 19.381], [2.01, 1.989, 19.365], [2.01, 5.112, 19.384], [2.009, 10.94, 19.362], [6.024, 5.094, 19.357], [6.024, 10.927, 19.378], [4.014, 9.464, 19.358], [4.012, 3.588, 19.379], [8.034, 9.464, 19.357], [8.036, 3.587, 19.381], [6.026, 9.41, 21.549], [6.024, 3.616, 21.346], [2.012, 9.444, 21.441], [2.01, 3.575, 21.308], [4.013, 5.102, 21.42], [4.023, 10.939, 21.42], [8.038, 5.102, 21.42], [8.028, 10.94, 21.419], [8.033, 1.996, 21.352], [8.033, 8.018, 21.533], [4.018, 1.997, 21.352], [4.02, 8.018, 21.533], [2.011, 6.63, 21.565], [2.011, 0.383, 21.34], [6.026, 6.592, 21.421], [6.024, 0.421, 21.3]]}}, {"contact_face": "(100)", "contact_strains_percent": [-2.7, -2.7], "area_angstrom2": 80.6, "formula": "Al20As45Ga45Ni41Ti26", "electron_barrier_eV": 0.7, "hole_barrier_eV": 1.04, "interface_energy_J_per_m2": 0.98, "rough_electron_barriers_at_the_semiconductors_upper_and_lower_faces_from_the_field_in_its_middle_eV": [0.58, 0.83], "k_mesh": [4, 4, 1], "largest_force_eV_per_angstrom": 0.07, "relaxation_settled": true, "thickest_mixed_layer_angstrom": 0.1, "contact_atoms": 92, "contact_atoms_over_3.6_angstrom_from_the_semiconductors": 70, "structure_from_the_learned_potential": {"lattice_angstrom": [[4.015, 8.029, 0.0], [-8.029, 4.015, 0.0], [-1.813, 4.721, 39.22]], "species": ["Ti", "Ga", "Ga", "Ga", "Ga", "Ti", "Ti", "Ti", "Ti", "Ga", "Ni", "Ni", "Ni", "Ni", "Ni", "Ni", "Ni", "Ni", "Ni", "Ni", "Ga", "Ti", "Ga", "Ga", "Ga", "Ga", "Ti", "Ti", "Ti", "Ti", "As", "As", "As", "As", "As", "Al", "Al", "Al", "Al", "Al", "As", "As", "As", "As", "As", "Ga", "Ga", "Ga", "Ga", "Ga", "As", "As", "As", "As", "As", "Al", "Al", "Al", "Al", "Al", "As", "As", "As", "As", "As", "Ga", "Ga", "Ga", "Ga", "Ga", "As", "As", "As", "As", "As", "Al", "Al", "Al", "Al", "Al", "As", "As", "As", "As", "As", "Ga", "Ga", "Ga", "Ga", "Ga", "As", "As", "As", "As", "As", "Al", "Al", "Al", "Al", "Al", "As", "As", "As", "As", "As", "Ga", "Ga", "Ga", "Ga", "Ga", "As", "Ti", "As", "As", "As", "As", "Ni", "Ti", "Ti", "Ti", "Ti", "Ga", "Ga", "Ti", "Ga", "Ga", "Ga", "Ni", "Ni", "Ni", "Ni", "Ni", "Ni", "Ni", "Ni", "Ni", "Ni", "Ga", "Ti", "Ti", "Ga", "Ga", "Ti", "Ti", "Ga", "Ga", "Ti", "Ni", "Ni", "Ni", "Ni", "Ni", "Ni", "Ni", "Ni", "Ni", "Ni", "Ga", "Ga", "Ga", "Ga", "Ga", "Ti", "Ti", "Ti", "Ti", "Ti", "Ni", "Ni", "Ni", "Ni", "Ni", "Ni", "Ni", "Ni", "Ni", "Ni"], "cartesian_positions_angstrom": [[0.003, 6.028, -16.57], [-2.83, 6.428, -16.51], [-5.18, 9.645, -16.514], [-0.411, 3.186, -16.472], [0.423, 8.854, -16.471], [-2.404, 9.304, -16.448], [-5.605, 6.768, -16.456], [-0.751, 0.428, -16.428], [-3.256, 3.578, -16.419], [-6.013, 4.015, -16.367], [1.277, 4.399, -15.083], [-1.26, 7.653, -15.07], [1.668, 7.258, -15.037], [-1.654, 4.793, -15.043], [-4.008, 8.034, -14.944], [-2.0, 2.001, -14.841], [-3.751, 10.787, -14.824], [-4.26, 5.27, -14.835], [-0.724, 10.309, -14.792], [0.737, 1.736, -14.804], [0.008, 6.024, -13.767], [-6.015, 4.018, -13.552], [-2.498, 9.215, -13.533], [-5.515, 6.844, -13.543], [-3.218, 3.571, -13.455], [-0.776, 0.442, -13.45], [2.588, 5.639, -13.297], [-2.573, 6.397, -13.289], [0.309, 8.574, -13.248], [-0.294, 3.479, -13.258], [1.68, 3.931, -11.425], [-1.672, 8.123, -11.416], [-1.918, 4.046, -11.371], [1.928, 8.014, -11.365], [-6.023, 4.022, -11.181], [2.013, 5.981, -9.973], [-2.01, 6.074, -9.971], [-2.009, 2.018, -9.916], [-1.998, 10.034, -9.879], [-6.032, 6.04, -9.88], [0.002, 6.026, -8.564], [-4.033, 10.0, -8.53], [-3.996, 6.067, -8.53], [-0.014, 2.026, -8.494], [0.013, 10.03, -8.493], [4.007, 8.022, -7.108], [-4.005, 4.032, -7.106], [-0.014, 4.027, -7.085], [0.018, 8.027, -7.086], [-4.013, 8.034, -7.064], [-6.021, 4.016, -5.689], [1.999, 4.017, -5.669], [2.016, 8.021, -5.668], [-2.012, 4.024, -5.668], [-1.995, 8.028, -5.67], [-2.007, 10.037, -4.256], [-6.022, 6.022, -4.256], [2.007, 6.022, -4.256], [-2.007, 2.007, -4.256], [-2.007, 6.022, -4.256], [0.0, 10.037, -2.844], [-4.015, 6.022, -2.844], [-4.015, 10.037, -2.844], [0.0, 2.007, -2.844], [0.0, 6.022, -2.844], [-4.015, 4.015, -1.422], [-4.015, 8.029, -1.422], [0.0, 0.0, -1.422], [0.0, 4.015, -1.422], [0.0, 8.029, -1.422], [-6.022, 4.015, 0.0], [2.007, 4.015, 0.0], [2.007, 8.029, 0.0], [-2.007, 4.015, 0.0], [-2.007, 8.029, 0.0], [-2.007, 10.037, 1.411], [-6.022, 6.022, 1.411], [2.007, 6.022, 1.411], [-2.007, 2.007, 1.411], [-2.007, 6.022, 1.411], [0.0, 10.037, 2.822], [-4.015, 6.022, 2.822], [-4.015, 10.037, 2.822], [0.0, 2.007, 2.822], [0.0, 6.022, 2.822], [-4.015, 4.015, 4.245], [-4.015, 8.029, 4.245], [0.0, 0.0, 4.245], [0.0, 4.015, 4.245], [0.0, 8.029, 4.245], [-6.029, 3.996, 5.682], [2.008, 3.993, 5.678], [2.009, 8.047, 5.674], [-2.0, 4.017, 5.682], [-2.007, 8.03, 5.698], [2.005, 6.024, 7.029], [-6.018, 5.994, 7.082], [-2.012, 2.02, 7.091], [-2.023, 6.016, 7.091], [-2.001, 10.036, 7.112], [0.027, 6.092, 8.481], [-4.065, 9.947, 8.504], [-3.996, 2.031, 8.517], [-4.035, 5.983, 8.512], [0.008, 1.99, 8.526], [-4.052, 11.899, 9.89], [0.057, 4.151, 9.878], [-0.01, 8.071, 9.942], [-4.054, 7.946, 9.953], [-3.996, 4.013, 9.969], [-2.034, 8.084, 11.269], [-0.04, 2.003, 11.419], [-6.068, 4.052, 11.418], [-1.922, 4.035, 11.435], [1.951, 8.247, 11.458], [-6.013, 7.723, 11.515], [-1.166, 6.155, 12.359], [-2.656, 2.219, 13.309], [-5.637, 5.665, 13.389], [0.241, 4.517, 13.483], [3.38, 7.369, 13.514], [0.548, 7.42, 13.617], [-1.776, 10.787, 13.577], [-2.194, 7.986, 13.694], [-4.994, 8.404, 13.764], [-2.73, 5.075, 13.73], [-0.144, 1.919, 13.99], [-0.453, 9.26, 14.892], [-3.436, 9.718, 15.009], [-4.231, 3.881, 15.042], [-1.025, 6.188, 15.049], [1.824, 5.984, 15.084], [-3.884, 6.678, 15.094], [2.129, 8.728, 15.19], [-6.919, 4.279, 15.21], [-1.47, 3.524, 15.235], [1.512, 3.113, 15.309], [-2.194, 7.952, 16.544], [0.53, 7.556, 16.597], [-1.761, 10.69, 16.603], [0.208, 4.747, 16.638], [-3.049, 2.317, 16.682], [-4.954, 8.388, 16.648], [-2.626, 5.141, 16.659], [3.416, 7.144, 16.654], [-5.364, 5.482, 16.695], [-0.195, 1.894, 16.725], [1.783, 5.977, 18.126], [-0.624, 9.115, 18.225], [-6.951, 4.228, 18.137], [-1.44, 3.534, 18.12], [-3.775, 6.785, 18.161], [1.456, 3.161, 18.091], [-1.034, 6.376, 18.174], [-3.338, 9.553, 18.185], [2.148, 8.682, 18.138], [-4.236, 3.885, 18.224], [-0.202, 1.903, 19.625], [-2.612, 5.138, 19.683], [-5.018, 8.346, 19.664], [0.624, 7.517, 19.723], [-1.804, 10.746, 19.796], [3.424, 7.126, 19.699], [-3.001, 2.31, 19.714], [-5.437, 5.54, 19.694], [0.201, 4.717, 19.66], [-2.203, 7.94, 19.729], [2.238, 8.755, 21.24], [-4.165, 3.995, 21.256], [1.368, 3.137, 21.199], [-0.962, 6.283, 21.22], [-3.483, 9.471, 21.285], [1.794, 5.858, 21.227], [-0.551, 9.084, 21.284], [-7.085, 4.406, 21.272], [-1.37, 3.57, 21.206], [-3.83, 6.73, 21.23]]}, "structure_relaxed_in_r2scan": {"lattice_angstrom": [[4.015, 8.029, 0.0], [-8.029, 4.015, 0.0], [-1.806, 4.715, 39.206]], "species": ["Ti", "Ga", "Ga", "Ga", "Ga", "Ti", "Ti", "Ti", "Ti", "Ga", "Ni", "Ni", "Ni", "Ni", "Ni", "Ni", "Ni", "Ni", "Ni", "Ni", "Ga", "Ti", "Ga", "Ga", "Ga", "Ga", "Ti", "Ti", "Ti", "Ti", "As", "As", "As", "As", "As", "Al", "Al", "Al", "Al", "Al", "As", "As", "As", "As", "As", "Ga", "Ga", "Ga", "Ga", "Ga", "As", "As", "As", "As", "As", "Al", "Al", "Al", "Al", "Al", "As", "As", "As", "As", "As", "Ga", "Ga", "Ga", "Ga", "Ga", "As", "As", "As", "As", "As", "Al", "Al", "Al", "Al", "Al", "As", "As", "As", "As", "As", "Ga", "Ga", "Ga", "Ga", "Ga", "As", "As", "As", "As", "As", "Al", "Al", "Al", "Al", "Al", "As", "As", "As", "As", "As", "Ga", "Ga", "Ga", "Ga", "Ga", "As", "Ti", "As", "As", "As", "As", "Ni", "Ti", "Ti", "Ti", "Ti", "Ga", "Ga", "Ti", "Ga", "Ga", "Ga", "Ni", "Ni", "Ni", "Ni", "Ni", "Ni", "Ni", "Ni", "Ni", "Ni", "Ga", "Ti", "Ti", "Ga", "Ga", "Ti", "Ti", "Ga", "Ga", "Ti", "Ni", "Ni", "Ni", "Ni", "Ni", "Ni", "Ni", "Ni", "Ni", "Ni", "Ga", "Ga", "Ga", "Ga", "Ga", "Ti", "Ti", "Ti", "Ti", "Ti", "Ni", "Ni", "Ni", "Ni", "Ni", "Ni", "Ni", "Ni", "Ni", "Ni"], "cartesian_positions_angstrom": [[-0.005, 6.033, -16.547], [-2.833, 6.43, -16.525], [-5.172, 9.655, -16.521], [-0.398, 3.196, -16.436], [0.39, 8.846, -16.453], [-2.406, 9.297, -16.446], [-5.587, 6.778, -16.45], [-0.756, 0.425, -16.415], [-3.264, 3.572, -16.402], [-6.014, 4.007, -16.318], [1.294, 4.424, -15.078], [-1.283, 7.634, -15.05], [1.662, 7.224, -15.055], [-1.664, 4.827, -15.059], [-4.0, 8.036, -14.964], [-2.009, 2.004, -14.884], [-3.762, 10.798, -14.81], [-4.26, 5.271, -14.823], [-0.731, 10.291, -14.753], [0.756, 1.744, -14.781], [0.005, 6.018, -13.73], [-6.014, 4.01, -13.527], [-2.513, 9.212, -13.533], [-5.509, 6.862, -13.555], [-3.195, 3.568, -13.48], [-0.804, 0.461, -13.481], [2.598, 5.672, -13.257], [-2.587, 6.385, -13.256], [0.289, 8.555, -13.228], [-0.278, 3.486, -13.237], [1.704, 3.914, -11.423], [-1.695, 8.125, -11.412], [-1.962, 4.025, -11.372], [1.982, 8.017, -11.371], [-6.016, 4.016, -11.14], [2.024, 5.971, -9.996], [-2.018, 6.07, -9.993], [-2.004, 2.007, -9.927], [-2.001, 10.026, -9.875], [-6.022, 6.034, -9.877], [0.003, 6.021, -8.572], [-4.038, 9.995, -8.516], [-3.988, 6.064, -8.514], [-0.013, 2.026, -8.486], [0.019, 10.02, -8.486], [4.005, 8.02, -7.109], [-4.002, 4.025, -7.108], [-0.014, 4.029, -7.093], [0.018, 8.015, -7.094], [-4.012, 8.03, -7.061], [-6.021, 4.015, -5.685], [1.997, 4.017, -5.662], [2.014, 8.02, -5.663], [-2.012, 4.024, -5.662], [-1.993, 8.027, -5.663], [-2.007, 10.037, -4.256], [-6.022, 6.022, -4.256], [2.007, 6.022, -4.256], [-2.007, 2.007, -4.256], [-2.007, 6.022, -4.256], [0.0, 10.037, -2.844], [-4.015, 6.022, -2.844], [-4.015, 10.037, -2.844], [0.0, 2.007, -2.844], [0.0, 6.022, -2.844], [-4.015, 4.015, -1.422], [-4.015, 8.029, -1.422], [0.0, 0.0, -1.422], [0.0, 4.015, -1.422], [0.0, 8.029, -1.422], [-6.022, 4.015, 0.0], [2.007, 4.015, 0.0], [2.007, 8.029, 0.0], [-2.007, 4.015, 0.0], [-2.007, 8.029, 0.0], [-2.007, 10.037, 1.411], [-6.022, 6.022, 1.411], [2.007, 6.022, 1.411], [-2.007, 2.007, 1.411], [-2.007, 6.022, 1.411], [0.0, 10.037, 2.822], [-4.015, 6.022, 2.822], [-4.015, 10.037, 2.822], [0.0, 2.007, 2.822], [0.0, 6.022, 2.822], [-4.015, 4.015, 4.245], [-4.015, 8.029, 4.245], [0.0, 0.0, 4.245], [0.0, 4.015, 4.245], [0.0, 8.029, 4.245], [-6.025, 3.996, 5.667], [2.01, 4.0, 5.658], [2.004, 8.044, 5.656], [-2.006, 4.027, 5.668], [-2.009, 8.033, 5.684], [2.004, 6.024, 7.034], [-6.0, 6.003, 7.068], [-2.027, 2.02, 7.074], [-2.027, 6.024, 7.101], [-2.009, 10.037, 7.115], [0.027, 6.09, 8.479], [-4.069, 9.959, 8.5], [-4.0, 2.043, 8.51], [-4.036, 5.997, 8.517], [0.008, 1.991, 8.43], [-4.058, 11.948, 9.847], [0.046, 4.105, 9.825], [0.01, 8.08, 9.948], [-4.064, 7.964, 9.985], [-4.001, 4.023, 9.997], [-2.022, 8.095, 11.262], [-0.03, 2.028, 11.416], [-6.093, 4.025, 11.422], [-1.917, 4.035, 11.454], [1.956, 8.274, 11.49], [-6.026, 7.74, 11.549], [-1.198, 6.157, 12.356], [-2.677, 2.23, 13.3], [-5.621, 5.665, 13.364], [0.258, 4.533, 13.486], [3.374, 7.352, 13.518], [0.547, 7.438, 13.638], [-1.781, 10.803, 13.595], [-2.177, 7.992, 13.717], [-5.004, 8.385, 13.81], [-2.7, 5.028, 13.761], [-0.145, 1.928, 13.971], [-0.426, 9.295, 14.884], [-3.45, 9.746, 14.991], [-4.246, 3.891, 15.066], [-1.023, 6.166, 15.075], [1.828, 6.008, 15.111], [-3.89, 6.643, 15.082], [2.155, 8.742, 15.203], [-6.947, 4.293, 15.209], [-1.437, 3.498, 15.275], [1.506, 3.075, 15.325], [-2.194, 7.965, 16.519], [0.539, 7.566, 16.604], [-1.76, 10.697, 16.613], [0.214, 4.732, 16.634], [-3.05, 2.305, 16.69], [-4.951, 8.395, 16.642], [-2.646, 5.129, 16.654], [3.431, 7.147, 16.675], [-5.376, 5.473, 16.72], [-0.184, 1.878, 16.745], [1.782, 5.962, 18.112], [-0.634, 9.109, 18.24], [-6.955, 4.223, 18.203], [-1.455, 3.527, 18.129], [-3.756, 6.812, 18.15], [1.47, 3.16, 18.112], [-1.042, 6.383, 18.134], [-3.33, 9.526, 18.207], [2.155, 8.691, 18.18], [-4.234, 3.856, 18.251], [-0.195, 1.918, 19.627], [-2.604, 5.145, 19.689], [-5.015, 8.34, 19.674], [0.61, 7.507, 19.722], [-1.803, 10.725, 19.804], [3.408, 7.096, 19.705], [-3.0, 2.312, 19.724], [-5.403, 5.556, 19.691], [0.194, 4.738, 19.625], [-2.197, 7.91, 19.757], [2.243, 8.76, 21.208], [-4.182, 3.997, 21.242], [1.358, 3.149, 21.179], [-0.945, 6.264, 21.252], [-3.47, 9.456, 21.275], [1.771, 5.833, 21.23], [-0.551, 9.078, 21.274], [-7.067, 4.395, 21.213], [-1.339, 3.573, 21.2], [-3.829, 6.727, 21.27]]}}], "notes_on_the_results": {"notes": ["the search could add or remove atoms at the chemical potentials given, as if from a reservoir, and the interface energy includes what that gained; had the two crystals been their only source, with pure elements left over or the alloy's proportions shifted, the same cells would give 1.41 J/m², or less if those elements reacted in turn", "along (001) this ordered alloy is a stack of pure planes, and the search tried only three of each face's four endings, so which parent compound's layer meets the contact, and a surplus of up to a plane, may come from that limit or from only a slight preference"]}, "run_times": ["structure search with the learned potential PET-MAD, 3 runs (137 to 212 atoms): 588 to 954 s each on 16 vCPUs (AMD EPYC, Intel Xeon).", "r²SCAN relaxation in our DFT code, 2 runs (137 to 177 atoms): 131 to 223 s each on 16 vCPUs (AMD EPYC).", "r²SCAN single point in our DFT code (137 atoms): 1,080 s on 16 vCPUs (AMD EPYC).", "r²SCAN relaxation in our DFT code (212 atoms): 307 s on 60 vCPUs (AMD EPYC).", "r²SCAN single point in our DFT code, 2 runs (177 to 212 atoms): 229 to 232 s each on 60 vCPUs (AMD EPYC)."]}